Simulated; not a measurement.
{"formula": "K3Ba2NpS6", "space_group": "C2/m", "property": "orbital make-up of the electronic states", "method": {"name": "r²SCAN+rVV10, with Löwdin's projections of the states", "program": "our DFT code", "known_error": "In our tests on 61 crystals, our DFT code and VASP agreed within 0.05 eV on a centre and 1 point on a share nine times in ten, but another choice of orbitals often changes a share by 10 to 60% of itself, and typically moves a centre by 0.1 eV, or by 0.3 for an early metal's d and 0.7 for a metal's p."}, "notes": ["Our DFT code projects the states on free atoms' orbitals, made orthogonal by Löwdin's method, and our own script averages over energy, so counts and shares are approximate.", "A shell's centre is the mean energy of the middle 80% of its filled states, over all its element's atoms, and its marks are the means around their 10% and 90% points. Its count includes its share of the bonds, so a formally empty shell has one too.", "Energies are from the valence-band top, and states are counted down to −12 eV, or −17 for K 3p, Ba 5p, Np 6d and S 3p. A shell may have gaps between its marks, so its centre is a mean and needn't be a level. Weight in a distant band can pull a mark far out, and the centre too.", "In reality the 5f states of Np are much changed by spin–orbit coupling and by correlation, which are left out, so their figures are only a rough guide.", "The shares of the highest filled and the lowest empty state are means over any states that are degenerate with them. Those within 0.3 eV can differ, since a flatter band nearby can outweigh that state.", "The rest of the states lies in shells that aren't named, such as most elements' outer s, or in no orbital, as between the atoms. Most metals' empty p shells aren't projected on, so their neighbours' counts and shares take in part of that weight.", "The empty d shell of Ba is projected on for the shares, and not for the counts.", "The d shells of Ba and Np are wide enough to take in part of the neighbours' states, so their weight in the filled states can be too high.", "These states are calculated without spin–orbit coupling, which would split Ba 5p.", "The remaining notes are on the crystal's structure and ground state.", "A partly filled 5f shell has several states in r²SCAN, and a calculation can end in one that is up to 0.1 eV per atom above the lowest, with another gap and another ranking of the magnetic orders.", "The ground state's moments on neptunium are the spins alone, without the orbital moments that spin–orbit coupling brings. The real moments on neptunium, and their order, may be quite different, or they may vanish.", "r²SCAN puts the filled 5f levels of neptunium too high and the empty ones too low, so the real gap may be much wider than r²SCAN's.", "r²SCAN+rVV10 can choose the wrong magnetic order, or give one to a crystal that really has none."], "caution": "The crystal's structure or ground state is in some doubt; see the notes after the results.", "values": {"filled_shells": {"K 3p": {"electrons_per_atom": 6.0, "centre_eV": -13.17, "lower_mark_eV": -13.3, "upper_mark_eV": -12.9}, "Ba 5p": {"electrons_per_atom": 6.0, "centre_eV": -11.98, "lower_mark_eV": -12.6, "upper_mark_eV": -10.6}, "Np 6d": {"electrons_per_atom": 2.6, "centre_eV": null, "lower_mark_eV": null, "upper_mark_eV": -1.9}, "Np 5f": {"electrons_per_atom": 3.9, "centre_eV": -1.0, "lower_mark_eV": -1.6, "upper_mark_eV": -0.1}, "S 3p": {"electrons_per_atom": 5.0, "centre_eV": -1.52, "lower_mark_eV": -2.5, "upper_mark_eV": -0.7}}, "shares_within_0.3_eV_of_the_valence_band_top_percent": {"Np 5f": 59, "S 3p": 36, "Ba 5d": 2, "the rest": 3}, "shares_within_0.3_eV_of_the_conduction_band_bottom_percent": {"Np 5f": 58, "S 3p": 33, "Ba 5d": 4, "the rest": 5}, "shares_of_the_highest_filled_state_percent": {"Np 5f": 55, "S 3p": 41, "Ba 5d": 2, "the rest": 2}, "shares_of_the_lowest_empty_state_percent": {"Np 5f": 58, "S 3p": 30, "Ba 5d": 5, "the rest": 7}}, "structure": {"cell": {"a": 7.585, "b": 13.115, "c": 7.646, "beta": 109.63}, "sites": [["K", "2a", 0, 0, 0], ["K", "4g", 0, 0.3293, 0], ["Ba", "4h", 0, 0.1671, 0.5], ["Np", "2d", 0, 0.5, 0.5], ["S", "4i", 0.2882, 0, 0.71], ["S", "8j", 0.2163, 0.356, 0.7153]], "relaxed_in": "r²SCAN+rVV10", "starting_structure": "a calculated one from the Alexandria database"}, "ground_state": {"method": "r²SCAN+rVV10", "program": "our DFT code", "energy_above_hull_meV_per_atom": 31, "magnetic_order": "antiferromagnetic", "kind_of_order_is_decided_in_this_method": false}, "notes_on_the_results": {"notes": ["Part of Np 6d lies far down, among the s bands, which pull its lower mark down to −11.6 eV, and can pull its centre too, which comes out at −3.87 eV, so neither is given as a value.", "The highest energy at which K 3p holds most of the states is −13.02 eV, and the next band begins 0.25 eV above that. The highest energy at which Ba 5p holds most of the states is −11.82 eV, and the next band begins 0.05 eV above that.", "The remaining notes are on the crystal's structure and ground state.", "The magnetic order is undecided, since the lowest states are too close to rank with confidence. The spins lie 7.6 Å or more apart and hardly couple, so they would be paramagnetic at all but the lowest temperatures.", "The gap depends on the order: in r²SCAN+rVV10 and on the same k-points, another state, with a net moment of 2.0 μB per formula unit, has a gap that is 0.14 eV narrower."]}, "run_times": {"this_property": ["Our DFT code, r²SCAN+rVV10 single point with density of states, 2 runs (24 atoms, 36 k-points, 288-point k-mesh for the density of states, spin-polarised): 2.5 to 3.0 min each on 16 vCPUs (AMD EPYC).", "Of these, the runs added for the analysis of the shells (methods run: r²SCAN+rVV10) used 48 vCPU-minutes.", "Of these, the runs added for the analysis of the band edges (methods run: r²SCAN+rVV10) used 40 vCPU-minutes.", "A calculation may also rest on runs that weren't added for it."]}}